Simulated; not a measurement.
{"formula": "AlN", "space_group": "F-43m", "property": "the optical frequencies, with the atoms that move in each", "method": {"name": "lattice dynamics at Γ, starting from the crystal as relaxed in BEEF-vdW", "program": "VASP 6.6.1", "run_in": "BEEF-vdW", "as_run": ["VASP calculated the vibrations at Γ from displacements in BEEF-vdW, for the relaxed crystal."], "in_general": "The harmonic frequencies at the zone centre of the primitive cell are calculated in the ground state's own method and magnetic order, for a metal or an insulator. They leave out the longitudinal shift, anharmonicity and the rest of the zone, so they can't show that a crystal is stable. Against 15 or more crystals' measurements, r²SCAN's and HSE06's highest frequency was typically 2 or 3% off, more if soft. Our DFT code gives the force constants, or VASP the forces on displaced atoms, from which our own scripts take them. The scripts impose the crystal's symmetry and the acoustic sum rule, and find the modes."}, "notes": ["VASP calculated the vibrations at Γ from displacements in BEEF-vdW, for the relaxed crystal."], "values": {"lowest_optical_vibration_at_Γ_in_cm⁻¹": 639, "highest_vibration_at_Γ_without_the_longitudinal_shift_in_cm⁻¹": 639}, "structure": {"cell": {"a": 4.405}, "sites": [["Al", "4a", 0, 0, 0], ["N", "4c", 0.25, 0.25, 0.25]], "relaxed_in": "BEEF-vdW", "starting_structure": "a calculated one from the Materials Cloud three-dimensional crystals database, as copied in the data set Massive Atomic Diversity"}, "notes_on_the_results": {"notes": ["Optical vibrations at Γ in cm⁻¹: 639 (×3). Its kinetic energy is 66% N and 34% Al. In a polar crystal these are the transverse frequencies.", "Each element's frequency in cm⁻¹, if one of its atoms moved in every primitive cell, all in step, with the other atoms held, as a root mean square over sites and directions: Al 373 and N 518. That leaves out the forces between an atom and its own copies, the nearest 3.1 Å away, so an atom that moved alone could be far faster. The root mean square of all the frequencies at Γ, with the three acoustic ones as zero, is 451 cm⁻¹."]}, "run_times": {"this_calculation": ["VASP, BEEF-vdW forces in one displaced cell for Γ phonons, 2 runs (2 atoms, 432 k-points): 14 to 38 s each on 16 vCPUs (AMD EPYC)."]}}